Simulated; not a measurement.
{"formula": "Cs2PaCl6", "space_group": "Fm-3m", "property": "lattice thermal conductivity", "of": {"temperature_K": 600}, "method": {"name": "the phonons' Boltzmann equation with three-phonon, four-phonon and isotope scattering but none by spins, and wave-like tunnelling between branches, on forces from r²SCAN+rVV10", "program": "The DFT code, phono3py 4.13 and FourPhonon 1.3, with our own scripts for the force constants", "known_error": "In our tests near 300 K, some in PBEsol, crystals that were too anharmonic for this method or had imaginary modes came out at 0.3 to 4 times the measured value."}, "notes": ["The crystal is taken as perfectly ordered, and any mixing of its elements on one kind of site, as in a solid solution, would usually lower the conductivity, and greatly if their masses differ widely.", "The forces are those of the ferromagnetic state that was calculated, at 0 K. Heat that the spins carry is left out, and so is their scattering of phonons. That scattering would lower the lattice's part, above all where the spins are disordered. In our test at 300 K, MnF₂, MnO and MnTe, and NiO and Fe₂O₃ with a U, came out at 0.7 to 1.4 times their measured conductivities, but Cr₂O₃ at 3.4 times.", "Pa is taken as one isotope, and the defects that radioactive decay leaves in a real crystal, which lower its conductivity, are left out.", "Wavevectors q are in the reciprocal axes of the conventional cell.", "The vibrations are calculated without spin–orbit coupling, which can shift them with such heavy atoms.", "The remaining notes are on the crystal's structure and ground state.", "Few compounds of Pa have been made, so a missing competing phase is likelier than usual.", "A partly filled 5f shell has several states in r²SCAN, and a calculation can end in one that is up to 0.1 eV per atom above the lowest, with another gap and another ranking of the magnetic orders.", "r²SCAN puts the filled 5f levels of protactinium too high and the empty ones too low, so the real gap may be much wider than r²SCAN's, as it was by 1.5 to 2 eV in our tests of three dioxides.", "With spin–orbit coupling a gap in r²SCAN+rVV10 is usually too narrow, so it needn't be nearer the real one than the gap without.", "r²SCAN+rVV10 can choose the wrong magnetic order, or give one to a crystal that really has none."], "caution": "Some of these results are doubtful; see the notes after them.", "structure": {"cell": {"a": 10.554}, "sites": [["Cs", "8c", 0.25, 0.25, 0.25], ["Pa", "4a", 0, 0, 0], ["Cl", "24e", 0.2502, 0, 0]], "relaxed_in": "r²SCAN+rVV10", "starting_structure": "a calculated one from the Alexandria database"}, "values": {"conductivity_W_per_m_K": null}, "ground_state": {"method": "r²SCAN+rVV10", "program": "dft", "energy_above_hull_meV_per_atom": 11, "magnetic_order": "ferromagnetic", "kind_of_order_is_decided_in_this_method": false}, "notes_on_the_results": {"notes": ["The conductivity isn't settled, since in displacements as large as thermal motion's at 600 K the cubic forces are 32.9% of the harmonic ones, and we trust force constants of the lattice at rest only up to 30%. The fitted force constants give no imaginary phonon.", "Its phonons' widths are on average 26.3% of their frequencies, counting none as over 100%, where we trust this perturbation theory only up to 8%. Without four-phonon scattering, whose calculated rates are unsure once they are so high, the mean width would be 12.7%. The solution itself came to 0.25 W/(m K), as a mean over directions. That and the figures below may be far off, and count as no values. In our tests, crystals that were too anharmonic mostly came out at 0.4 to 0.9 times their measured conductivities, but CuI at 4 times. The force constants were fitted to the forces in 56 randomly displaced supercells, with Born charges found by perturbation theory with PBEsol+U, on the crystal as relaxed in that, with a U of 4 eV on Pa.", "The heat capacity is 1.26 MJ/(m³ K). In displacements as large as classical thermal motion's, the cubic forces are 33% of the harmonic ones. The strongest bonds set that figure, which says little of a loosely held atom. Over all the modes, most of which carry little heat, the phonons' widths are on average 26.3% of their frequencies, and would be 12.7% without four-phonon scattering. Four-phonon collisions make 32% of the scattering of those that carry the heat.", "Half of the heat is carried by phonons below 25 cm⁻¹, and nine tenths below 254, in a spectrum that reaches 308 and whose widest gap runs from 134 to 250. Half is carried by free paths of over 2.3 nm, in modes that hold 1.6% of the heat capacity. Half is carried by phonons that are faster than 1.2 km/s, and half by those that live longer than 1.7 ps. These medians follow whichever modes still carry the heat, so more scattering can raise them.", "By frequency, in steps of 50 cm⁻¹ from zero, the shares of the heat are 79, 8, 3, 0, 0 and 10%. By branch, counted from the lowest at each wavevector, the first 6 carry 25, 24, 29, 0, 0 and 2%, and the other 21 together 20%.", "These are the 8 modes with the largest shares of the heat on this mesh of 1,331 wavevectors, each with its number of equivalent wavevectors, its frequency, speed and lifetime, and their joint share: branch 3 at q = (1/11, 1/11, 1/11), ×8, 13 cm⁻¹, 2.5 km/s, 5.8 ps, 4.6%; branch 3 at q = (2/11, 0, 0), ×6, 13 cm⁻¹, 2.3 km/s, 9.5 ps, 4.3%; branch 3 at q = (3/11, 1/11, 1/11), ×24, 23 cm⁻¹, 2.3 km/s, 3.0 ps, 4.0%; branch 1 at q = (1/11, 1/11, 1/11), ×8, 6 cm⁻¹, 1.2 km/s, 14 ps, 2.7%; branch 2 at q = (1/11, 1/11, 1/11), ×8, 6 cm⁻¹, 1.2 km/s, 14 ps, 2.7%; branch 1 at q = (3/11, 1/11, 1/11), ×24, 12 cm⁻¹, 1.4 km/s, 4.3 ps, 2.3%; branch 3 at q = (2/11, 2/11, 0), ×12, 20 cm⁻¹, 2.3 km/s, 3.0 ps, 2.3%; branch 3 at q = (3/11, 3/11, 1/11), ×24, 30 cm⁻¹, 2.0 km/s, 1.7 ps, 1.7%. The modes nearest Γ also stand for the longer waves that the mesh misses, so their shares, and those of the lowest frequencies, depend on the mesh. The four-phonon rates are sampled at random, so the lifetime and share of a mode that is scattered mostly that way can be far off.", "It would be 30% higher without four-phonon scattering, the same with one isotope of each element, and 1% lower by relaxation times, which treat every collision as resisting the flow. Tunnelling between modes gives 52% of it, or 0.13 W/(m K), which is left out of the shares of the heat above. Our own correction for the longest sound waves, which phono3py's mesh samples poorly, gives 4% of the conductivity. In grains of 100 nm, whose walls scatter every phonon, it is 0.25 W/(m K), or 100% as much. That includes 0.13 W/(m K) of tunnelling, which was calculated again with the walls' scattering added to the modes' widths. Of the heat in those grains, tunnelling aside, half is carried below 26 cm⁻¹ and nine tenths below 256, and the lowest three branches carry 76%. Tunnelling isn't calculated again for the mean values without four-phonon scattering and with one isotope of each element, but is held at 0.13 W/(m K).", "By the fitted force constants, the lowest optical mode at Γ is 41 cm⁻¹, with 100% of its kinetic energy on Cl; and the lowest mode of the waves that double the cell, at L, is 24 cm⁻¹, moving the atoms mostly across the wavevector, with 39% of its kinetic energy on Pa, 34% on Cs and 27% on Cl. Under 40 cm⁻¹ the fit can be off by tens of cm⁻¹, and can hide a weak instability. A mode can be low because its atoms are heavy, so these shares needn't show which atom is held most loosely.", "At 600 K its phonons are strongly damped. Heat then also shifts their frequencies, which is left out, and can change the value by a third or more.", "A separate calculation of its harmonic spectrum, by frozen waves, found no imaginary mode at its own wavevectors.", "The remaining notes are on the crystal's structure and ground state.", "The crystal lies 11 meV per atom above another structure of this formula, one built by analogy with a form of Cs₂UCl₆, in space group P-3m1.", "The ground state's moments on protactinium are the spins alone, without the orbital moments that spin–orbit coupling brings. The real moments on protactinium, and their order, may be quite different, or they may vanish.", "The magnetic order is undecided, since the lowest states are too close to rank with confidence. The spins lie 7.5 Å or more apart and hardly couple, so they would be paramagnetic at all but the lowest temperatures.", "The gap depends on the order: in r²SCAN+rVV10 and on the same k-points, another state, with opposed spins and no net moment, has a gap that is 0.05 eV wider."]}, "run_times": {"this_property": ["Drawing of randomly displaced supercells: 1 s on 4 vCPUs (Intel Xeon).", "r²SCAN+rVV10 single point, 60 runs (spin-polarised): from 8 s (27 atoms, 9 k-points) to 70 s (45 atoms, 12 k-points) on 16 vCPUs, summing to 29 min.", "PBEsol+U single point, 5 runs (9 atoms, spin-polarised): from 6 s (3×3×3 k-mesh) to 15 s (5×5×5 k-mesh) on 4 vCPUs (Intel Xeon), summing to 43 s.", "PBEsol+U search for the lowest filling of the orbitals, 2 runs (9 atoms, 2×2×2 k-mesh, spin-polarised, light settings): 6 s each on 4 vCPUs (Intel Xeon).", "PBEsol+U relaxation (9 atoms, 3×3×3 k-mesh, spin-polarised, 5 steps): 32 s on 4 vCPUs (Intel Xeon).", "PBEsol+U single point with band energies, 2 runs (9 atoms, 5×5×5 k-mesh, spin-polarised): 18 s (bands at 13 k-points) and 24 s (bands at 22 k-points) on 4 vCPUs (Intel Xeon).", "PBEsol+U DFPT permittivity and Born charges with their ground state (9 atoms, 3×3×3 k-mesh, 4×4×4 k-mesh for the field's response in a reduced basis, 8×8×8 k-mesh for the sum of the electric susceptibility, spin-polarised): 3.8 min on 4 vCPUs (Intel Xeon).", "phono3py and FourPhonon, phonon Boltzmann transport with three-phonon scattering and randomly sampled four-phonon processes, after a fit of force constants to given forces (9 atoms, 1,331 three-phonon q-points): 67 s on 16 vCPUs (AMD EPYC).", "Together these used 8.5 vCPU-hours."]}}